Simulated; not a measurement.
{"formula": "Hf2TaPt9", "space_group": "P4/mmm", "property": "Bader charges", "method": {"name": "r²SCAN, with Bader's analysis of the density", "program": "our DFT code", "known_error": "In our tests on over 100 crystals, our DFT code's and VASP's mean charges of an element differed by 0.01 e in the median, and by about 0.3 e at most, in perchlorates, where our DFT code's match a calculation with all the electrons."}, "notes": ["Sites are numbered by element in the order of the structure's list, and are given only where an element's atoms differ by 0.05 e or more.", "A Bader charge is not an oxidation state: in a salt it's usually smaller, and in an alloy it also counts how the atoms share the space.", "Our own script averages the atoms' charges, and gives any maximum of the density on a bond between two like atoms of a non-metal or metalloid to those atoms.", "Electrons between the atoms, as in an electride, count as an atom's unless the density has a maximum there.", "The values leave out spin–orbit coupling."], "structure": {"cell": {"a": 3.99, "c": 12.018}, "sites": [["Hf", "2g", 0, 0, 0.3336], ["Ta", "1a", 0, 0, 0], ["Pt", "1c", 0.5, 0.5, 0], ["Pt", "2e", 0, 0.5, 0.5], ["Pt", "2h", 0.5, 0.5, 0.3315], ["Pt", "4i", 0, 0.5, 0.1632]], "relaxed_in": "r²SCAN", "starting_structure": "a calculated one from the Alexandria database"}, "values": {"mean_charges_e": {"Hf": 2.01, "Ta": 1.8, "Pt": -0.65}, "charges_of_unlike_sites_e": {"Pt1": -0.58, "Pt2": -0.67, "Pt3": -0.68, "Pt4": -0.63}, "mean_basin_volumes_Å3": {"Hf": 11.4, "Ta": 12.0, "Pt": 17.4}}, "ground_state": {"method": "r²SCAN", "program": "our DFT code", "energy_above_hull_meV_per_atom": 76, "magnetic_order": "none"}, "run_times": {"this_property": ["Our DFT code, r²SCAN single point with Bader charges (12 atoms, 486 k-points): 77 s on 4 vCPUs (Intel Xeon)."]}}